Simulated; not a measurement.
{"material": "perovskite LaAlO₃, as a (111) film at 0% biaxial strain", "wanted": "its permittivity, soft modes and gap, as a capacitor's dielectric", "series": ["perovskite LaAlO₃, as a (hkl) film at 0% biaxial strain: the film's plane changes", "perovskite LaAlO₃, as a (111) film under biaxial strain: the strain changes", "perovskite LaMO₃, as a (111) film at 0% biaxial strain: M changes"], "method": "Plane-wave PAW DFT in VASP 6.6.1 (a patched build, r10), at 0 K and without spin, in a neutral periodic cell, La₄Al₄O₁₂. It has a cutoff of 600 eV, mostly the GW potentials, a correction for Pulay stress, and 16 k-points, moved a quarter of a step off Γ. The learned potential PET-MAD searched for distortions from 33 shaken starts, and PBEsol relaxed its lowest 3 minima and went on from the lowest. Each functional relaxed the atoms and the lattice itself, and went on downhill wherever a vibration at Γ was unstable, alone or with a strain, whose stiffness was taken from the learned potential. So only distortions with this cell's period were tried. The film is a bulk cell with no surfaces, which can stretch and shear out of its plane. Its strain is counted from the stress-free cell's lattice in the same functional, made cubic at its own volume, and is positive in tension. Force constants are by central differences: along all 57 directions in PBEsol, and along the soft and polar ones (9 in r²SCAN+rVV10 and 9 in the LDA) in the others, with PBEsol's between the rest. Optical permittivities and Born charges are by perturbation theory, which VASP doesn't have for meta-GGAs. So each permittivity that is labelled r²SCAN+rVV10 has that functional's structure and forces, but PBEsol's optical part and Born charges on that structure. For fields of 1 MV/cm, the atoms are relaxed at fixed strain under the field's forces on their zero-field Born charges, with the symmetry that the field leaves. Gaps are on a finer mesh through Γ. A hybrid's is for the r²SCAN+rVV10 structure, as PBEsol's gap there plus the hybrid's change from it on a coarse mesh. The dielectric-dependent hybrid is PBE0 with its share of exact exchange set to 1 over PBEsol's mean optical permittivity there.", "definitions": "Permittivities are relative and at fixed strain, for one domain with classical ions at 0 K, and have no part from moving walls, hopping defects or carriers. a, b and c are the conventional axes of the ideal perovskite structure, as this cell deforms them. Where it shears them, values along a, b and c are along the three perpendicular directions that lie nearest to them. A mean is a third of the trace. A numerical range is for every force constant being 0.1 eV/Å² stiffer or softer, and a permittivity is given as over a value where a direction that carries a dipole is too flat to resolve. The permittivity between two fields is the change in electric displacement over the change in field, each applied to the relaxed cell. An axis's soft mode is the lowest transverse vibration that gives at least a tenth of the ions' permittivity along it, or else the one that gives most. Where several give about a tenth, a slight change in the forces can change which that is. Even with no strain, a film's plane can split equal vibrations, and so their share. Vibrations within 5 per cm of each other count as one. A negative frequency is an imaginary one. A polar distortion is one that allows a polarisation which the ions on their ideal sites wouldn't, and may be only a dopant's off-centring. Shifts are from the nearest ideal sites, less the anions' mean shift. Their polarisation has no part from the electrons, and includes that of the atoms that move around a dopant or vacancy, which isn't ferroelectricity. Space groups hold within 0.012 Å, and coordinations are Hoppe's effective ones. A cell's framework is the bonds of the cations on Al's sites, up to 1.3 times each one's mean length. The cell counts as its phase while it keeps most of the ideal framework's bonds, gains few others, and keeps roughly its shape, so it may be tilted, distorted, or rebuilt around a dopant.", "known_errors": ["Against measurements, where the first method is judged by marks that were set beforehand. In these checks alone, a cell with any polar distortion counts as having a 1/ε of 0, since none of the measured crystals is ferroelectric.", "1/ε of zirconates, hafnates, scandates and like perovskites at room temperature, in r²SCAN+rVV10, PBEsol and the LDA: 22 values are off by a mean 10%, 13% and 11%, or with signs −2.5%, −8% and −2.3% (mark 20%). That passes.", "1/ε between undoped oxides or their axes, in r²SCAN+rVV10, PBEsol and the LDA: 20 changes are off by 23%, 24% and 26% of their mean size (mark 50%); the sign is right in 20, 20 and 20 of 20 (mark 80%). That passes. Scored again afterwards, with each polar cell's own permittivity: 20 changes are off by 24%, 26% and 26% of their mean size; the sign is right in 20, 19 and 20 of 20.", "Anatase's soft mode under strain, with no measurement on strained rutile, in r²SCAN+rVV10, PBEsol and the LDA: 3 changes are off by 113%, 121% and 62% of their mean size (mark 50%); the sign is right in 3, 3 and 3 of 3 (mark 100%). That misses.", "The permittivity in a field has no check against measurements for such oxides.", "Undoped oxides' soft modes at room temperature, in r²SCAN+rVV10, PBEsol and the LDA: 11 values are off by a mean 17%, 27% and 15%, or with signs −14%, −27% and −9% (mark 15%). That misses.", "Lattice constants from rutile to RuO₂, IrO₂ and SnO₂, in r²SCAN+rVV10, PBEsol and the LDA: 6 changes are off by 10%, 17% and 16% of their mean size (mark 20%); the sign is right in 6, 6 and 6 of 6 (mark 100%). That passes.", "Undoped oxides' lattice constants at room temperature, in r²SCAN+rVV10, PBEsol and the LDA: 12 values are off by a mean 0.2%, 0.3% and 1.2%, or with signs −0.2%, −0.3% and −1.2% (mark 0.5%). That passes.", "Undoped oxides' optical permittivity, which for the first method is PBEsol's on its structure, in r²SCAN+rVV10, PBEsol and the LDA: 7 values are off by a mean 15%, 16% and 15%, or with signs 15%, 16% and 15% (mark 10%). That misses.", "Undoped oxides' gaps, mostly optical ones, in HSE06, the dielectric-dependent hybrid, r²SCAN+rVV10, PBEsol and the LDA: 18 values are off by a mean 8%, 6%, 29%, 42% and 40%, or with signs −2.6%, 3.0%, −29%, −42% and −40% (mark 10%); 11 changes are off by 38%, 20%, 38%, 48% and 43% of their mean size (mark 50%); the sign is right in 10, 11, 10, 9 and 10 of 11 (mark 80%). That passes.", "A ferroelectric cell's permittivity is that of one frozen domain. So a dopant or strain that makes it more polar can lower it here, and yet raise it at room temperature, by bringing the Curie point nearer. No such permittivity has a check against measurements.", "A finer k-mesh moved a soft mode's force constant by up to 0.1 eV/Å² in rutile, anatase and SrTiO₃, which is about 3% of a permittivity of 100, and 30% of one of 1,000. Equivalent axes can differ by as much. Four cases were repeated whole on finer meshes, which moved their gaps by under 1%.", "In the first 63 repeats in Quantum ESPRESSO, with other potentials, PBEsol's 1/ε differed by a median 3%. Soft crystals differed more: KTaO₃'s permittivity was about 330 here and 2,500 there, and BaO's 109 and 75.", "The learned potential slightly favours polar forms. Of the first 135 cells that were searched again from another seed, two ended lower, by 1 and 4 meV per formula unit. "], "doubts": ["Some of these results are doubtful; see the notes after them."], "static_permittivity_normal_to_the_film": {"r²SCAN+rVV10": 25.5, "PBEsol": 25.4, "LDA": 24.4}, "static_permittivity_along_a_b_c": {"r²SCAN+rVV10": [26.0, 26.4, 26.5], "PBEsol": [26.3, 27.2, 27.2], "LDA": [25.1, 25.6, 25.6]}, "mean_static_permittivity": {"r²SCAN+rVV10": 26.3, "PBEsol": 26.9, "LDA": 25.5}, "principal_static_permittivities": {"r²SCAN+rVV10": [25.3, 26.0, 27.6], "PBEsol": [25.0, 26.3, 29.3], "LDA": [24.1, 25.1, 27.2]}, "optical_permittivity_along_a_b_c": {"PBEsol on the r²SCAN+rVV10 structure": [4.78, 4.82, 4.82], "PBEsol": [4.72, 4.79, 4.79], "LDA": [4.72, 4.77, 4.77]}, "normal to the film": {"static_permittivity's_numerical_range": {"r²SCAN+rVV10": [25.2, 25.8], "PBEsol": [25.1, 25.7], "LDA": [24.2, 24.7]}, "permittivity_between_fields_of_±1_MV_per_cm": {"r²SCAN+rVV10": 25.6, "PBEsol": 25.4, "LDA": 24.4}, "polarisation_gained_in_each_field_uC_per_cm2": {"r²SCAN+rVV10": [2.18, 2.18], "PBEsol": [2.16, 2.16], "LDA": [2.07, 2.07]}, "energy_stored_in_each_field_J_per_cm3": {"r²SCAN+rVV10": [1.09, 1.09], "PBEsol": [1.08, 1.08], "LDA": [1.04, 1.04]}}, "soft_mode_along_a_b_c_per_cm": {"r²SCAN+rVV10": [177, 172, 172], "PBEsol": [174, 165, 165], "LDA": [181, 175, 175]}, "its_share_of_the_ions'_permittivity": {"r²SCAN+rVV10": [0.79, 0.43, 0.42], "PBEsol": [0.78, 0.45, 0.44], "LDA": [0.78, 0.43, 0.43]}, "the_cell's_lowest_and_highest_optical_vibration_per_cm": {"PBEsol": [39, 752]}, "gap_eV": {"r²SCAN+rVV10": 4.19, "PBEsol": 3.73, "LDA": 3.72, "HSE06": 5.15, "dielectric-dependent hybrid": 5.53}, "dielectric-dependent_hybrid's_share_of_exact_exchange": 0.208, "space_group": {"r²SCAN+rVV10": "C2/c", "PBEsol": "C2/c", "LDA": "Imma"}, "a_b_c_A": {"r²SCAN+rVV10": [3.775, 3.784, 3.785], "PBEsol": [3.771, 3.785, 3.786], "LDA": [3.74, 3.754, 3.755]}, "angles_deg": {"r²SCAN+rVV10": [89.9, 90.0, 90.0], "PBEsol": [89.8, 90.0, 90.0], "LDA": [89.8, 90.0, 90.0]}, "volume_per_formula_unit_A3": {"r²SCAN+rVV10": 54.08, "PBEsol": 54.04, "LDA": 52.72}, "mean_polar_shift_of_Al_along_a_b_c_A": {"r²SCAN+rVV10": [0.0, 0.0, 0.0], "PBEsol": [0.0, 0.0, 0.0], "LDA": [0.0, 0.0, 0.0]}, "mean_angle_at_the_anions_that_join_octahedra_deg": {"r²SCAN+rVV10": 171.0, "PBEsol": 168.2, "LDA": 169.4}, "as_a_film": {"normal_along_a_b_c": [0.58, 0.58, 0.58], "mean_stress_in_the_plane_GPa": {"r²SCAN+rVV10": 0.2, "PBEsol": 0.3, "LDA": 0.3}, "energy_over_the_stress-free_cell_meV_per_formula_unit": {"r²SCAN+rVV10": 0.1, "PBEsol": 0.1, "LDA": 0.1}}, "what_explains_them_in_r²SCAN+rVV10": {"by_element": {"La": {"mean_bond_A": 2.65, "shortest_bond_A": 2.5, "coordination": 11.4, "largest_shift_A": 0.0, "mean_PBEsol_born_charge_along_a_b_c_e": [4.37, 4.47, 4.48]}, "Al": {"mean_bond_A": 1.897, "shortest_bond_A": 1.896, "coordination": 6.0, "largest_shift_A": 0.0, "mean_PBEsol_born_charge_along_a_b_c_e": [2.92, 2.91, 2.91]}, "O": {"largest_shift_A": 0.18, "mean_PBEsol_born_charge_along_a_b_c_e": [-2.43, -2.46, -2.46]}}, "framework's_bonds": {"ideal": 24, "lost": 0, "new": 0}, "valence_edge": {"over_the_mean_potential_at_the_oxygen_cores_eV": 121.88, "elements'_shares": {"O": 0.96}}, "conduction_edge": {"over_the_mean_potential_at_the_oxygen_cores_eV": 126.07, "elements'_shares": {"La": 0.88, "O": 0.12}}}, "changes": {"from": "perovskite LaAlO₃, stress-free", "1000 over the mean static permittivity": {"r²SCAN+rVV10": -0.1, "PBEsol": -0.2, "LDA": -0.3, "methods_agree_on_the_sign": "too close to tell"}, "the gap, in eV": {"r²SCAN+rVV10": 0.0, "PBEsol": 0.0, "LDA": -0.01, "HSE06": 0.0, "dielectric-dependent hybrid": 0.0, "methods_agree_on_the_sign": "too close to tell"}}, "r²SCAN+rVV10_structure": {"cell_A": [[3.77, 3.788, 0.009], [3.781, -3.781, 0.0], [0.011, -0.007, -7.571]], "fractional_positions": {"La": "0.0003 0.9997 0.4997; 0.9997 0.0003 0.0003; 0.4997 0.5003 0.5003; 0.5003 0.4997 0.9997", "Al": "0.0000 0.5000 0.7500; 0.0000 0.5000 0.2500; 0.5000 0.0000 0.7500; 0.5000 0.0000 0.2500", "O": "0.0160 0.5181 0.5000; 0.9840 0.4819 0.0000; 0.2676 0.2676 0.7490; 0.4840 0.9819 0.5000; 0.2324 0.2324 0.2510; 0.5160 0.0181 0.0000; 0.2326 0.7674 0.7667; 0.2674 0.7326 0.2333; 0.7674 0.2326 0.7333; 0.7324 0.7324 0.7510; 0.7326 0.2674 0.2667; 0.7676 0.7676 0.2490"}}, "notes_on_the_results": {"doubts": ["In r²SCAN+rVV10 a vibration is so flat that the space group, and the directions of any tilts or polarisation, aren't settled."]}, "run_times": ["a search with the learned potential PET-MAD, 2 runs (20 atoms): 86 to 97 s each on 16 vCPUs (AMD EPYC).", "PBEsol relaxation in VASP, 9 runs (20 atoms): 97 to 1,228 s each on 16 vCPUs (AMD EPYC, Intel Xeon).", "PBEsol forces on displaced atoms in VASP, 5 runs (20 atoms): 477 to 889 s each on 16 vCPUs (AMD EPYC, Intel Xeon).", "r²SCAN+rVV10 relaxation in VASP, 2 runs (20 atoms): 671 to 791 s each on 16 vCPUs (AMD EPYC).", "PBEsol permittivity and Born charges by perturbation theory in VASP, 3 runs (20 atoms): 371 to 805 s each on 16 vCPUs (AMD EPYC, Intel Xeon).", "r²SCAN+rVV10 forces on displaced atoms in VASP, 5 runs (20 atoms): 335 to 633 s each on 16 vCPUs (AMD EPYC, Intel Xeon).", "r²SCAN+rVV10 relaxation under constant forces in VASP (20 atoms): 537 s on 16 vCPUs (AMD EPYC).", "r²SCAN+rVV10 levels on a fine mesh in VASP (20 atoms): 247 s on 16 vCPUs (AMD EPYC).", "PBEsol relaxation under constant forces in VASP (20 atoms): 129 s on 16 vCPUs (AMD EPYC).", "PBEsol levels on a fine mesh in VASP, 3 runs (20 atoms): 119 to 145 s each on 16 vCPUs (AMD EPYC).", "LDA relaxation in VASP, 2 runs (20 atoms): 122 to 229 s each on 16 vCPUs (AMD EPYC).", "LDA forces on displaced atoms in VASP, 2 runs (20 atoms): 360 to 385 s each on 16 vCPUs (AMD EPYC).", "LDA permittivity and Born charges by perturbation theory in VASP (20 atoms): 262 s on 16 vCPUs (AMD EPYC).", "LDA relaxation under constant forces in VASP (20 atoms): 125 s on 16 vCPUs (AMD EPYC).", "LDA levels on a fine mesh in VASP (20 atoms): 102 s on 16 vCPUs (Intel Xeon).", "HSE06 single point in VASP, 2 runs (20 atoms): 255 to 287 s each on 32 vCPUs (AMD EPYC).", "dielectric-dependent hybrid single point in VASP (20 atoms): 227 s on 32 vCPUs (AMD EPYC)."]}